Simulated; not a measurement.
{"formula": "TiCoP", "space_group": "Pnma", "property": "vacancy", "of": {"defect": "Co vacancy", "charge": 0}, "method": {"name": "r²SCAN supercell, relaxed in a fixed cell", "program": "dft", "known_error": "In 25 pure metals the vacancy's energy was 0.3 eV from the measured one on average and up to 1.1 eV off; no alloy or metallic compound was checked, and of magnetic compounds only two oxides, whose O vacancies were 0.3 and 0.9 eV too high."}, "notes": ["It is in a supercell of 72 atoms that repeats every 9.7 Å.", "In the compound the chemical potential of Co is at most its element's, and wherever it is lower, the vacancy costs less by as much."], "structure": {"cell": {"a": 6, "b": 3.533, "c": 6.788}, "sites": [["Ti", "4c", 0.0234, 0.25, 0.179], ["Co", "4c", 0.1388, 0.25, 0.5626], ["P", "4c", 0.2678, 0.25, 0.8794]], "relaxed_in": "r²SCAN", "starting_structure": "a calculated one from the Materials Project"}, "values": {"formation_energy_with_its_atom_put_in_its_element_eV": 1.47, "the_same_with_no_atom_moved_eV": 1.58, "element_as": "ferromagnetic fcc Co (space group Fm-3m, lower in r²SCAN than its usual form)", "change_of_net_moment_muB": 0.0}, "ground_state": {"method": "r²SCAN", "program": "dft", "energy_above_hull_meV_per_atom": 0, "magnetic_order": "none"}, "notes_on_the_results": {"notes": ["Relaxing moves the nearest atoms: 4 P by 0.03 Å inwards on average; 2 Co by 0.02 Å outwards; 2 Ti by 0.05 Å inwards.", "A learned potential (PET-OMat) gave DFT its first guess, and found no other low minimum by pushing the atoms around this vacancy."]}, "run_times": {"this_property": ["The learned potential PET-OMat, relaxations of a supercell with a vacancy (71 atoms, 1 defect position): 31 s on 16 vCPUs (AMD EPYC).", "r²SCAN relaxation in a fixed cell, 2 runs (18 k-points, 4 steps): 60 s (71 atoms) and 83 s (72 atoms) on 16 vCPUs (AMD EPYC).", "r²SCAN single point, 3 runs: from 68 s (12 atoms, 108 k-points) to 5.0 min (71 atoms, 18 k-points, spin-polarised) on 4 vCPUs, summing to 8.1 min.", "r²SCAN single point, 2 runs (71 atoms, 18 k-points): 4 s and 6 s (spin-polarised) on one H100 GPU.", "r²SCAN single point (71 atoms, 180 k-points): 7.3 min on 16 vCPUs (Intel Xeon).", "Together these used 3.3 vCPU-hours and 10 s of an H100.", "Its runs, timed or not, include those on the perfect crystal, but not any shared ones behind its element's energy."]}}